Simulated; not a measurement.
{"formula": "Zn2BeO3", "space_group": "Imm2", "property": "doping limits", "method": {"name": "r²SCAN supercells of the charged native defects, at one k-point, corrected for their size, and set against HSE06's band edges", "program": "VASP 6.6.1, with our DFT code for the band edges and the permittivity, and pydefect 0.10.1 for the correction", "known_error": "Where two crystals' limits differed by 0.75 eV or more, the one with the lower value had reached the higher measured carrier density in 26 of 26 p-type pairs, mostly against three oxides, and 36 of 47 n-type ones, and in wide gaps the limits can be too hopeful by 0.7 eV or more."}, "notes": ["The limits are from vacancies of Zn, Be and O; interstitial Zn, Be and O; the antisites O on Zn, O on Be, Zn on O and Be on O. Net charges are in brackets, with any spin. With its electrons paired, each is taken at its usual charges, or, if it has none, at growing charges of both signs, up to one that is too great for it, and beyond 4 only as far as its ions' full charges lead. Unpaired electrons are tried where one of those states has a level for them. A listed state needn't be the defect's stable one anywhere in the gap, and at a high charge may include carriers that the host traps beside it. The supercell has 96 atoms, and its images lie 10.6 Å apart. There, at one mean-value k-point, away from Γ, VASP relaxed 67 defect structures with PBEsol, and then, with r²SCAN, each defect's best at each charge that it held. A relaxation stops, often at its first step in the second functional, once it is predicted to gain under 4 meV more in the first or 8 meV in the second, and that gain is counted. One that runs out of steps may have up to 50 meV left. The size correction (after Kumagai and Oba) uses a static permittivity of 8.0 to 10.5 by axis.", "A limit is the Fermi level at which the first of these native defects costs nothing, and says nothing of whether a dopant dissolves or is shallow.", "The remaining notes are on the crystal's structure and ground state.", "The gap of an oxide of Zn, Cd, In or tetravalent Sn in r²SCAN is often half the real one."], "caution": "Some of these results are doubtful; see the notes after them.", "structure": {"cell": {"a": 2.985, "b": 9.104, "c": 4.371}, "sites": [["Zn", "4d", 0, 0.3382, 0], ["Be", "2a", 0, 0, 0.0028], ["O", "2b", 0, 0.5, 0.298], ["O", "4d", 0, 0.1483, 0.2114]], "relaxed_in": "r²SCAN", "starting_structure": "a calculated one from the Alexandria database"}, "values": {"host_band_gap_eV": 3.57, "p_type_limit_above_valence_band_eV": 0.32, "n_type_limit_below_conduction_band_eV": -0.8, "growth_for_these_limits": "the best for each doping"}, "ground_state": {"method": "r²SCAN", "program": "our DFT code", "energy_above_hull_meV_per_atom": 64, "magnetic_order": "none"}, "notes_on_the_results": {"notes": ["Aligned by the mean electrostatic potential, HSE06's valence-band top lies 0.93 eV below r²SCAN's, and its conduction-band bottom 0.32 eV above r²SCAN's, whose gap is 2.33 eV with the supercell's settings. The chemical potentials are bounded by the crystal's competing phases, calculated in our DFT code with r²SCAN at 0 K, and by O₂ at 1000 K and 1 bar, with free energies from CODATA and the NIST-JANAF tables. Any lower form of its own formula is ignored. These energies put the crystal 64 meV per atom above its competing phases of other formulas, so it is taken as level with them, which narrows the chemical potentials' range or fixes them. No growth is in equilibrium with so unstable a crystal. Its own atoms' chemical potentials are on average 0.06 eV higher than those that are used, and one element's may be many times that, which could shift a limit either way.", "p-type limit: 0.32 eV, counted from the valence-band top into the gap. With the Fermi level there, the O vacancy (2+) costs nothing. This is with chemical potentials, counted from the elements at 0 K, of −2.17 eV for Zn, −4.86 eV for Be and −1.10 eV for O, in equilibrium with O₂ gas at 1000 K and 1 bar, solid BeO from the Materials Project and solid ZnO from the Materials Project.", "In that growth, with the Fermi level at the valence-band top, the formation energies, in the order in which the donors would pin it, are −0.64 eV for the O vacancy (2+), −0.47 eV for interstitial Be (2+), 1.10 eV for Be on O (4+), 1.86 eV for Zn on O (4+), 1.13 eV for interstitial Zn (2+), 1.84 eV for Zn on O (3+, spin 1/2), 2.18 eV for Be on O (3+, spin 1/2), 2.14 eV for Zn on O (2+), 1.41 eV for the O vacancy (+, spin 1/2), 3.03 eV for Be on O (2+), 4.33 eV for O on Be (2+), 4.44 eV for O on Zn (+, spin 1/2), 4.45 eV for O on Be (+, spin 1/2) and 4.55 eV for interstitial Zn (+, spin 1/2). Where a defect costs more at a greater charge, by these energies it never takes that charge with the Fermi level in the gap. Around the O vacancy (2+), its 2 nearest Be (at first 1.74 Å away) move about 0.5 Å outwards, and its 2 nearest Zn (at first 1.97 Å away) move about 0.4 Å outwards.", "n-type limit: −0.80 eV, counted from the conduction-band bottom into the gap, and so inside the band. Only with the Fermi level there would the Zn vacancy (2−) cost nothing. This is with chemical potentials, counted from the elements at 0 K, of 0.00 eV for Zn, −2.68 eV for Be and −3.27 eV for O, in equilibrium with elemental Zn, solid BeO from the Materials Project and solid ZnO from the Materials Project.", "In that growth, with the Fermi level at the conduction-band bottom, the formation energies, in the order in which the acceptors would pin it, are 1.59 eV for the Zn vacancy (2−), 1.82 eV for the Be vacancy (2−), 3.46 eV for interstitial O (2−), 7.71 eV for O on Be (4−), 7.24 eV for O on Be (3−, spin 1/2), 6.93 eV for O on Zn (2−), 7.10 eV for O on Be (2−), 3.56 eV for the Be vacancy (−, spin 1/2), 3.70 eV for interstitial O (−, spin 1/2), 4.47 eV for the Zn vacancy (−, spin 1/2), 7.87 eV for O on Be (−, spin 1/2) and 7.97 eV for O on Zn (−, spin 1/2). Where a defect costs more at a greater charge, by these energies it never takes that charge with the Fermi level in the gap. Around the Zn vacancy (2−), its 4 nearest O (at first 1.96 Å away) move about 0.1 Å outwards.", "HSE06 often falls short in a gap this wide. DD-RSH-CAM, a hybrid whose exact exchange follows the crystal's screening in r²SCAN, puts the band edges 5.2 eV apart, by our DFT code and without spin–orbit coupling. In oxides that is often 0.5 eV or more too wide. With its edges in place of HSE06's, the same defects would give a p-type limit of 1.59 eV and an n-type limit of −0.48 eV. In our tests on four oxides and nitrides, published n-type limits lay within about 0.2 eV of DD-RSH-CAM's, and three p-type ones between the two hybrids'.", "O on Zn (2+), O on Be (4+) and O on Be (3+) are left out, since each doesn't hold that charge here, and takes electrons from the valence band or from distant atoms. O on Zn (4−), O on Zn (3−), Zn on O (2−), Zn on O (−), Be on O (2−) and Be on O (−) are left out, since each doesn't hold that charge here, and gives electrons to the conduction band or to distant atoms. Whether a defect holds a charge was tested only in PBEsol or r²SCAN, so a state that is left out might be held with the Fermi level between r²SCAN's band edge and HSE06's. Both limits lie beyond r²SCAN's own band edges, so such a state could pin the Fermi level sooner. A hole or an electron in a wide orbital that is made of a band's own states is taken to move with that band's edge from r²SCAN to HSE06. The formation energies above include that change, which is 0.32 eV for interstitial Zn (+, spin 1/2) and 0.93 eV for the Zn vacancy (−, spin 1/2). Far inside a band, a charge state that wasn't calculated can form first. So may one that the defect doesn't hold at the band's edge. Such a limit can therefore be too hopeful, by up to about 1 eV."]}, "run_times": {"this_property": ["Our DFT code, r²SCAN single point (6 atoms, 144 k-points): 5 s on 4 vCPUs (Intel Xeon 6975P-C).", "Our DFT code, HSE06 single point (6 atoms, 144 k-points): 10 s on 16 vCPUs (AMD EPYC).", "Our DFT code, r²SCAN single point with band energies (6 atoms, 384 k-points, bands at 4 k-points): 4 s on 4 vCPUs (AMD EPYC).", "Our DFT code, r²SCAN DFPT Γ-point phonons, permittivity and Born charges with their ground state (6 atoms, 243 k-points, further k-points of its own for the field's response): 36 s on 4 vCPUs (Intel Xeon 6975P-C).", "pydefect, finite-size charge corrections, 93 runs: 2 to 3 s each on 4 vCPUs (AMD EPYC), summing to 4.1 min.", "Our DFT code, r²SCAN DFPT permittivity and Born charges with their ground state (6 atoms, 243 k-points, further k-points of its own for the field's response): 22 s on 4 vCPUs (AMD EPYC).", "Our DFT code, RPA@r²SCAN dielectric matrix at one q-point with its ground state (6 atoms, 9 k-points, 533 empty bands, 150 eV screening cutoff): 8 s on 4 vCPUs (AMD EPYC).", "Our DFT code, DD-RSH-CAM single point (6 atoms, 144 k-points): 9 s on 16 vCPUs (AMD EPYC).", "Its runs, timed or not, include those on the perfect crystal, and any on an element, but not those behind its hull of competing phases."]}}